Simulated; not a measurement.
{"title": "Cu dissolved in Ru", "series": ["Cu in elemental metals, on the host's site", "Guests in Ru, on the host's site"], "method": "Plane-wave PAW DFT in our DFT code, in a neutral periodic cell of the ideal crystal, of fixed size, at 0 K, with no zero-point energy or spin–orbit coupling. The learned potential PET-OMat-S 1.0 proposed starting structures, and gives none of the values. r²SCAN relaxed them with quicker settings: a 3×3×2 k-mesh, a smearing of 0.2 eV, coarser grids, larger cores for a host's late metals, and plane waves that fade out around 390 eV. r²SCAN's energies are single points at those structures, on a 6×6×5 mesh (interpolated from a coarser one) with that cutoff at 450 eV and a search for lower electronic and magnetic states, and are extrapolated from a smearing of 0.1 eV to none. PBEsol, RPBE and optB86b-vdW gave single points on the coarse mesh, with spin only where r²SCAN has moments and with those structures stretched to each one's own lattice, and take r²SCAN's correction for the mesh.", "definitions": "A solution energy is that of putting one guest atom in the crystal, and is positive where that costs energy. The guest comes from face-centred cubic Cu. A removed host atom joins the host. A relaxation volume is by how much the defect would swell the crystal at a fixed shape (which the bulk modulus also assumes), from the cell's pressure. The strain energy is roughly what that swelling would take off the solution energy, and hasn't been taken off. A route's highest saddle includes the making of any vacancy, and so is its activation energy in equilibrium, along its easiest direction. Routes and sites that aren't listed aren't compared, and may be lower.", "known_errors": "These solution energies haven't been checked against measurements. In metals, solutes' activation energies by vacancies were on average 6% off the measured ones, and their differences 74%. That misses our mark for the differences. In tests, a final mesh 1.6 times as dense moved 9 solution energies by 0.03 eV on average (0.9% of their size, and 0.06 eV at most). Cells of twice the size moved 15 solution energies by 0.05 eV on average (1.4% of their size, and 0.19 eV at most). VASP in our DFT code's place moved 9 solution energies by 0.01 eV on average (0.3% of their size, and 0.03 eV at most).", "host": {"name": "Ru", "structure": "hexagonal close-packed", "space_group": "P6_3/mmc (194)", "r²SCAN lattice constants, Å": [2.704, 2.704, 4.263], "r²SCAN bulk modulus, GPa": 338, "supercell": "96 sites, at least 10.82 Å from their images"}, "sites": {"on the Ru site": {"solution energy, eV": {"r²SCAN": 0.94, "PBEsol": 0.98, "RPBE": 0.89, "optB86b-vdW": 0.94}, "agreement": "r²SCAN, PBEsol, RPBE and optB86b-vdW put it from 0.89 to 0.98 eV, a spread of 10% of r²SCAN's value.", "in r²SCAN": {"guest's nearest atoms' distances, Å": {"Ru": [2.65, 2.65, 2.65, 2.65, 2.65, 2.65, 2.71, 2.71, 2.71, 2.71, 2.71, 2.71]}, "guest's Bader charge, e": 0.08, "guest's Bader volume, Å³": 10.7, "guest's moment, μB": 0.0, "relaxation volume, Å³": -1.3, "those distances in the perfect crystal, Å": {"Ru": [2.64, 2.64, 2.64, 2.64, 2.64, 2.64, 2.7, 2.7, 2.7, 2.7, 2.7, 2.7]}, "guest's distance from the site, Å": 0.0, "largest move of a host atom, Å": 0.02, "strain energy of the fixed cell, eV": 0.0, "atoms around the guest (x y z from it, Å)": "Ru -1.34 -0.78 -2.14; Ru 0.00 1.55 -2.14; Ru 1.34 -0.78 2.14; Ru 1.34 -0.78 -2.14; Ru 0.00 1.55 2.14; Ru -1.34 -0.78 2.14; Ru -1.36 2.35 0.00; Ru 1.36 -2.35 0.00; Ru -2.71 0.00 0.00; Ru 2.71 0.00 0.00; Ru 1.36 2.35 0.00; Ru -1.36 -2.35 0.00"}}}, "compared": {"each route's highest saddle over the guest on its lowest site, eV": {"by vacancies": {"r²SCAN": 4.67, "PBEsol": 4.96, "RPBE": 4.37, "optB86b-vdW": 4.76}}}, "run_times": ["r²SCAN relaxation of the perfect supercell, in our DFT code (96 atoms): 94 s on 16 vCPUs (AMD EPYC).", "r²SCAN single points at the full cutoff, on the fine mesh with a search for lower electronic states, and on the coarse mesh, in our DFT code, 2 runs (96 atoms): 882 to 939 s each on 16 vCPUs (AMD EPYC).", "single points in PBEsol, RPBE, optB86b-vdW, in our DFT code, 2 runs (96 atoms): 190 to 196 s each on 8 vCPUs (AMD EPYC).", "relaxations of a reference crystal or molecule in each functional, in our DFT code, 4 runs (1 to 2 atoms): 6 to 13 s each on 8 vCPUs (AMD EPYC).", "a search for single sites' forms with the learned potential PET-OMat-S 1.0, which only proposes structures (96 atoms): 55 s on 4 vCPUs (AMD EPYC).", "r²SCAN relaxations of one site, in our DFT code (96 atoms): 76 s on 8 vCPUs (AMD EPYC)."]}